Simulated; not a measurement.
{"formula": "Pd2AuTe4", "space_group": "C2/m", "property": "orbital make-up of the electronic states", "method": {"name": "r²SCAN+rVV10, with Löwdin's projections of the states", "program": "our DFT code", "known_error": "In our tests on 61 crystals, our DFT code and VASP agreed within 0.05 eV on a centre and 1 point on a share nine times in ten, but another choice of orbitals often changes a share by 10 to 60% of itself, and typically moves a centre by 0.1 eV, or by 0.3 for an early metal's d and 0.7 for a metal's p."}, "notes": ["Our DFT code projects the states on free atoms' orbitals, made orthogonal by Löwdin's method, and our own script averages over energy, so counts and shares are approximate.", "A shell's centre is the mean energy of the middle 80% of its filled states, over all its element's atoms, and its marks are the means around their 10% and 90% points. Its count includes its share of the bonds, so a formally empty shell has one too.", "Energies are from the Fermi level, and states are counted down to −12 eV, or −17 for Te 5s and Te 5p. A shell may have gaps between its marks, so its centre is a mean and needn't be a level. Weight in a distant band can pull a mark far out, and the centre too.", "Densities of states are of both spins, and are converged to about 5%, except beside narrow peaks and in dips. Those at the Fermi level are averaged over about 0.1 eV, so beside a steep edge they take in its tail.", "The rest of the states lies in shells that aren't named, such as most elements' outer s, or in no orbital, as between the atoms. Most metals' empty p shells aren't projected on, so their neighbours' counts and shares take in part of that weight.", "These states are calculated without spin–orbit coupling, which would split Au 5d and Te 5p."], "structure": {"cell": {"a": 13.281, "b": 4.237, "c": 7.093, "beta": 121.33}, "sites": [["Pd", "4i", 0.2549, 0, 0.2401], ["Au", "2a", 0, 0, 0], ["Te", "4i", 0.1223, 0, 0.7753], ["Te", "4i", 0.3614, 0, 0.6909]], "relaxed_in": "r²SCAN+rVV10", "starting_structure": "a calculated one from the Alexandria database"}, "values": {"filled_shells": {"Pd 4d": {"electrons_per_atom": 9.2, "centre_eV": -3.6, "lower_mark_eV": -5.4, "upper_mark_eV": -1.9}, "Au 5d": {"electrons_per_atom": 9.6, "centre_eV": -5.05, "lower_mark_eV": -6.2, "upper_mark_eV": -2.9}, "Te 5s": {"electrons_per_atom": 1.9, "centre_eV": -11.84, "lower_mark_eV": -13.0, "upper_mark_eV": -6.2}, "Te 5p": {"electrons_per_atom": 4.2, "centre_eV": -3.66, "lower_mark_eV": -6.3, "upper_mark_eV": -0.8}}, "states_at_the_fermi_level_per_eV_per_atom": 0.52, "mean_states_per_eV_per_atom_in_ranges_from_the_fermi_level": {"−1.5 to 0 eV": 0.48, "−0.3 to 0 eV": 0.43, "0 to 0.3 eV": 0.62, "0 to 1.5 eV": 0.63}, "shares_at_the_fermi_level_percent": {"Te 5p": 65, "Pd 4d": 21, "Au 5d": 4, "Te 5s": 4, "the rest": 6}, "states_at_the_fermi_level_per_eV_per_atom_of_its_element": {"Pd 4d": 0.38, "Au 5d": 0.14, "Te 5s": 0.033, "Te 5p": 0.59}}, "ground_state": {"method": "r²SCAN+rVV10", "program": "our DFT code", "energy_above_hull_meV_per_atom": 102, "magnetic_order": "none"}, "notes_on_the_results": {"notes": ["Within 1.5 eV of the Fermi level the density of states, per eV and atom and averaged over about 0.1 eV, is highest (0.78) at +1.05 eV. It stays above half of that from −0.72 to +1.48 eV. Within 1.5 eV of the Fermi level it is lowest (0.35) at the upper end of that range."]}, "run_times": {"this_property": ["Our DFT code, r²SCAN+rVV10 single point with density of states (7 atoms, 10×10×10 k-mesh, 18×18×18 k-mesh for the density of states): 2.0 min on 16 vCPUs (Intel Xeon)."]}}